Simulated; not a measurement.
{"formula": "Sc2Au4ZnAl", "space_group": "R-3m", "property": "orbital make-up of the electronic states", "method": {"name": "r²SCAN, with Löwdin's projections of the states", "program": "our DFT code", "known_error": "In our tests on 61 crystals, our DFT code and VASP agreed within 0.05 eV on a centre and 1 point on a share nine times in ten, but another choice of orbitals often changes a share by 10 to 60% of itself, and typically moves a centre by 0.1 eV, or by 0.3 for an early metal's d and 0.7 for a metal's p."}, "notes": ["Our DFT code projects the states on free atoms' orbitals, made orthogonal by Löwdin's method, and our own script averages over energy, so counts and shares are approximate.", "A shell's centre is the mean energy of the middle 80% of its filled states, over all its element's atoms, and its marks are the means around their 10% and 90% points. Its count includes its share of the bonds, so a formally empty shell has one too.", "In our tests against measurement (in arXiv:1505.05245 and arXiv:2007.11150), r²SCAN put the d states of Zn and Cd 1.6 to 3.2 eV too high.", "Energies are from the Fermi level, and states are counted down to −12 eV, or −17 for Sc 3d, Zn 3d and Al 3p. A shell may have gaps between its marks, so its centre is a mean and needn't be a level. Weight in a distant band can pull a mark far out, and the centre too.", "Densities of states are of both spins, and are converged to about 5%, except beside narrow peaks and in dips. Those at the Fermi level are averaged over about 0.1 eV, so beside a steep edge they take in its tail.", "The rest of the states lies in shells that aren't named, such as most elements' outer s, or in no orbital, as between the atoms. Most metals' empty p shells aren't projected on, so their neighbours' counts and shares take in part of that weight.", "The d shell of Sc is wide enough to take in part of the neighbours' states, so its weight in the filled states and at the Fermi level can be too high.", "These states are calculated without spin–orbit coupling, which would split Au 5d."], "structure": {"cell": {"a": 4.621, "c": 22.685}, "sites": [["Sc", "6c", 0, 0, 0.2522], ["Au", "6c", 0, 0, 0.1276], ["Au", "6c", 0, 0, 0.3776], ["Zn", "3a", 0, 0, 0], ["Al", "3b", 0, 0, 0.5]], "relaxed_in": "r²SCAN", "starting_structure": "a calculated one from the Alexandria database"}, "values": {"filled_shells": {"Sc 3d": {"electrons_per_atom": 2.0, "centre_eV": -2.72, "lower_mark_eV": -6.5, "upper_mark_eV": -0.3}, "Au 5d": {"electrons_per_atom": 9.6, "centre_eV": -5.24, "lower_mark_eV": -6.5, "upper_mark_eV": -3.9}, "Zn 3d": {"electrons_per_atom": 10.0, "centre_eV": -7.59, "lower_mark_eV": -7.7, "upper_mark_eV": -6.8}, "Al 3p": {"electrons_per_atom": 2.7, "centre_eV": -3.76, "lower_mark_eV": -7.1, "upper_mark_eV": -0.6}}, "states_at_the_fermi_level_per_eV_per_atom": 0.45, "mean_states_per_eV_per_atom_in_ranges_from_the_fermi_level": {"−1.5 to 0 eV": 0.39, "−0.3 to 0 eV": 0.4, "0 to 0.3 eV": 0.51, "0 to 1.5 eV": 0.36}, "shares_at_the_fermi_level_percent": {"Sc 3d": 49, "Al 3p": 10, "Au 5d": 10, "the rest": 30}, "states_at_the_fermi_level_per_eV_per_atom_of_its_element": {"Sc 3d": 0.88, "Au 5d": 0.092, "Zn 3d": 0.005, "Al 3p": 0.37}}, "ground_state": {"method": "r²SCAN", "program": "our DFT code", "energy_above_hull_meV_per_atom": 30, "magnetic_order": "none"}, "notes_on_the_results": {"notes": ["Within 1.5 eV of the Fermi level the density of states, per eV and atom and averaged over about 0.1 eV, is highest (0.52) at +0.15 eV. It stays above half of that from −2.98 to +0.68 eV, which reaches beyond those 1.5 eV. Within 1.5 eV of the Fermi level it is lowest (0.26) at +0.75 eV."]}, "run_times": {"this_property": ["Our DFT code, r²SCAN single point with density of states (8 atoms, 9×9×9 k-mesh, 17×17×17 k-mesh for the density of states): 24 s on 16 vCPUs (AMD EPYC)."]}}